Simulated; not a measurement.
{"formula": "Ba2V4Te3O18", "space_group": "C2/c", "property": "relaxed structure and ground state", "method": {"name": "rVV10", "program": "VASP 6.6.1", "in_general": "The crystal is relaxed with density functional theory in VASP, a plane-wave PAW code, using rVV10, a nonlocal van der Waals functional, with spin. DFT starts from a learned potential's guess (PET-MAD or PET-OMat) where that lies near the starting structure, and from the starting structure too where the guess goes far. A few collinear magnetic orders are tried wherever a moment survives, and the relaxation keeps the starting symmetry unless such an order lowers it. All this is at 0 K, for perfectly ordered crystals, without zero-point energy, spin–orbit coupling or a Hubbard U. VASP gives the energies, forces and stresses, and our own optimiser moves the atoms and the cell, with the stress corrected for the finite cutoff."}, "structure": {"cell": {"a": 20.15, "b": 5.601, "c": 14.836, "beta": 98.98}, "sites": [["Ba", "8f", 0.1641, 0.0624, 0.2926], ["V", "8f", 0.017, 0.1035, 0.1019], ["V", "8f", 0.225, 0.0124, 0.086], ["Te", "4e", 0, 0.6177, 0.25], ["Te", "8f", 0.1118, 0.4154, 0.969], ["O", "8f", 0.027, 0.1879, 0.9839], ["O", "8f", 0.0443, 0.1504, 0.6835], ["O", "8f", 0.0561, 0.2173, 0.3772], ["O", "8f", 0.077, 0.2915, 0.1536], ["O", "8f", 0.0929, 0.3277, 0.8421], ["O", "8f", 0.1688, 0.1279, 0.9856], ["O", "8f", 0.1902, 0.2057, 0.6384], ["O", "8f", 0.1959, 0.3999, 0.4375], ["O", "8f", 0.2377, 0.235, 0.1624]], "relaxed_in": "rVV10", "starting_structure": "a measured one from the Crystallography Open Database", "before_relaxation": {"space_group": "C2/c", "cell": {"a": 19.81, "b": 5.619, "c": 14.817, "beta": 98.87}, "sites": [["Ba", "8f", 0.164, 0.0646, 0.2953], ["V", "8f", 0.0176, 0.0934, 0.1012], ["V", "8f", 0.2258, 0.0166, 0.0868], ["Te", "4e", 0, 0.6253, 0.25], ["Te", "8f", 0.1101, 0.3997, 0.9691], ["O", "8f", 0.0253, 0.1855, 0.9816], ["O", "8f", 0.0456, 0.155, 0.6861], ["O", "8f", 0.0528, 0.2106, 0.3734], ["O", "8f", 0.0802, 0.2718, 0.1486], ["O", "8f", 0.0906, 0.3262, 0.8438], ["O", "8f", 0.1667, 0.1241, 0.9864], ["O", "8f", 0.1944, 0.2002, 0.6409], ["O", "8f", 0.1944, 0.4144, 0.4371], ["O", "8f", 0.237, 0.2387, 0.1606]]}}, "values": {"volume_Å3_per_atom": 15.31, "density_g_per_cm3": 4.62, "formation_energy_eV_per_atom": -2.254, "band_gap_eV": 2.71, "least_direct_gap_eV": 2.78, "magnetic_order": "none"}, "measured": ["Measured at an unlisted temperature: a = 19.810 Å, b = 5.619 Å, c = 14.817 Å and β = 98.87° (Liang et al., Journal of Solid State Chemistry, 2017; COD 1560485). The relaxed volume is 1.5% larger. In the measured cell, the relaxed fractional coordinates put every atom within 0.16 Å of its measured place."], "notes_on_the_results": {"notes": ["Relaxed Ba₂V₄Te₃O₁₈: space group C2/c, 54 atoms in the primitive cell, 15.31 Å³ per atom, 4.62 g/cm³", "Neighbours: Ba has 10 O at 2.70 to 3.23 Å [1 more O at 3.82 Å]. V1 has 5 O (4 at 1.68 to 1.89 and 1 at 2.17 Å) [distorted VO₅ square pyramid]. V2 has 4 O at 1.66 to 1.84 Å [VO₄ tetrahedron, uneven bonds, angles 105 to 115°]. Te1 and Te2 have 4 O at 1.93 to 2.17 Å. O1 has 2 V at 1.85 and 2.17 Å and 1 Te at 2.17 Å. O2, O6 and O8 have 1 V at 1.80 to 1.89 Å, 1 Te at 1.93 to 2.10 Å (V–O–Te 130 to 136°) and 1 Ba at 2.86 to 3.04 Å. O3 and O4 have 1 V at 1.68 to 1.69 Å and 1 Ba at 2.80 to 2.81 Å. O5 has 2 Te at 1.93 and 2.16 Å (127° apart) and 1 Ba at 2.77 Å. O7 has 1 V at 1.66 Å and 2 Ba at 2.85 and 3.23 Å. O9 has 1 V at 1.68 Å and 2 Ba at 2.70 and 2.79 Å. The shortest V–V distance is 3.21 Å and Ba–V 3.49 Å.", "DFT ends in this structure both from the starting structure and from a learned potential's guess.", "Formation energy: −2.254 eV per atom, from bcc Ba (space group Im-3m), bcc V (space group Im-3m), trigonal Te (space group P3_121) and O₂ molecules.", "Magnetism: no moments survive from a start with parallel spins.", "Band gap (rVV10): 2.71 eV, indirect, from the zone-boundary point k = (1, 0, 0) to a point near k = (0, 0.13, 0). The least direct gap is 2.78 eV, at the zone-boundary point k = (1, 0, 0). Here k is in the reciprocal axes of the conventional cell."]}, "run_times": {"this_calculation": ["The learned potential PET-OMat, first guess at the structure, which DFT may not use (54 atoms): 11 s on 4 vCPUs (Intel Xeon).", "VASP, rVV10 single point, 3 runs (54 atoms): from 9.6 min (10 k-points, spin-polarised, light settings) to 21 min (36 k-points) on 32 vCPUs, summing to 42 min.", "The learned potential PET-OMat, finite-difference Hessian to precondition DFT's relaxation, 2 runs (54 atoms): 15 to 23 s each on 4 vCPUs.", "VASP, rVV10 relaxation, 2 runs (54 atoms): 26 min (9 k-points, 6 steps) and 41 min (10 k-points, 7 steps) on 32 vCPUs (Intel Xeon).", "VASP, rVV10 single point with band energies (54 atoms, 15 k-points, bands at 101 k-points): 83 min on 32 vCPUs (Intel Xeon).", "Together these used 102 vCPU-hours."]}}